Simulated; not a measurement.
{"formula": "EuRu4P12", "space_group": "Im-3", "property": "magnetic ordering temperature, exchange couplings and magnons", "method": {"name": "r²SCAN+U (U = 5.4 eV on Eu) linear response, with a classical Monte Carlo", "program": "The DFT code and UppASD 6.0.2"}, "notes": ["The spins are turned slightly, with all the electrons free to relax, and the energy is mapped on E = −Σ J e·e over pairs of unit vectors, so a positive J favours parallel spins.", "The Curie–Weiss temperature is much rougher than an ordering temperature, and can have the wrong sign where couplings compete.", "A coupling's neighbours are the number of such pairs that an atom of its first site has, on average.", "The remaining notes are on the crystal's structure and ground state.", "r²SCAN puts Eu's filled 4f levels too high, which narrows the gap of a compound of divalent Eu or closes it, and its volume can be 5% too small.", "r²SCAN can choose the wrong magnetic order in a metal."], "caution": "Some of these results are doubtful; see the notes after them.", "structure": {"cell": {"a": 8.068}, "sites": [["Eu", "2a", 0, 0, 0], ["Ru", "8c", 0.25, 0.25, 0.25], ["P", "24g", 0, 0.1432, 0.3587]], "relaxed_in": "r²SCAN", "starting_structure": "a calculated one from the Materials Project"}, "values": {"curie_temperature_K": 14, "mean_field_temperature_K": 17, "curie_weiss_temperature_K": 17, "model_keeps_the_order": true, "magnon_bandwidth_meV": 2.4, "mean_spins_with_what_they_induce_μB": {"Eu": 6.93}, "chief_couplings": [{"pair": "Eu–Eu", "distance_Å": 6.99, "neighbours": 8, "J_meV": 0.48}, {"pair": "Eu–Eu", "distance_Å": 8.07, "neighbours": 6, "J_meV": 0.14}, {"pair": "Eu–Eu", "distance_Å": 11.41, "neighbours": 12, "J_meV": -0.02}, {"pair": "Eu–Eu", "distance_Å": 13.97, "neighbours": 8, "J_meV": -0.03}]}, "measured": ["Measured: Curie temperature 18 K (filled skutterudite, 151Eu Mössbauer).", "Measured: Curie temperature 17.8 K (filled skutterudite, single crystal, resistivity derivative).", "Measured: Curie-Weiss temperature 18 K (filled skutterudite)."], "ground_state": {"method": "r²SCAN", "program": "dft", "energy_above_hull_meV_per_atom": 0, "magnetic_order": "ferromagnetic"}, "notes_on_the_results": {"notes": ["Europium's couplings are weak, so they can be sensitive to the PAW data, to the U, and to the orbitals on which that acts, which here are orthogonalised pseudo-atomic ones.", "In this calculation it is a metal.", "All of one atom's couplings add up to: Eu +4.50 meV. The model fades them out between 12 and 24 Å, and each sum is of the faded ones, though the chief couplings are given whole.", "In the model this order is stable against every small turn, so no spiral, canting or other order lies lower.", "The magnons are from linear spin-wave theory without anisotropy, and the stiffness D of ħω = Dq² is 12 meV Å². That is an exchange stiffness A of 0.13 pJ/m. But the long waves depend too much on distant couplings for that to be given as a value. The higher magnons would be broadened by the electrons' spin flips.", "The response is on a k-mesh of 343 points, with a smearing of 0.1 eV.", "A metal's distant couplings converge slowly. In our test on 142 metals of up to 16 atoms, by the force theorem, a k-mesh 1.5 times as fine, with the couplings faded out by 36 Å, changed the mean-field temperature by a median 1%. It changed those stiffnesses and magnon speeds that we would give as values by a median 3%, and one in ten by over 14%, and it reversed the order's stability against small turns in 9 of the metals."]}, "run_times": {"this_property": ["r²SCAN+U single point (17 atoms, 4×4×4 k-mesh, spin-polarised, light settings): 15 s on 4 vCPUs (AMD EPYC).", "r²SCAN+U single point with exchange couplings (17 atoms, 7×7×7 k-mesh, spin-polarised): 5.4 min on 16 vCPUs (Intel Xeon).", "UppASD, classical Heisenberg Monte Carlo temperature scan with the model's ground state and spin waves (1 spin and 114 couplings per cell, supercells of some thousands of spins): 2.9 min on 2 vCPUs (AMD EPYC).", "Together these used 93 vCPU-minutes."]}}